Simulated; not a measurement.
{"formula": "ZnInGeAs3", "space_group": "Cm", "property": "electronic permittivity and Born charges", "method": {"name": "HSE06 perturbation theory, with the ions held, on the structure from r²SCAN+rVV10", "program": "dft", "known_error": "In our tests of HSE06 on 19 crystals without moments, the electronic permittivity was typically 2% from the measured one, and at worst 35% too low."}, "notes": ["HSE06, or a U, can also open a gap in a crystal that is really a metal, and an insulator's response then doesn't apply to it.", "The structure's stability wasn't tested in HSE06."], "caution": "Some of these results are doubtful; see the notes after them.", "structure": {"cell": {"a": 13.531, "b": 4.082, "c": 5.804, "beta": 115.29}, "sites": [["Zn", "2a", 0, 0, 0], ["In", "2a", 0.3321, 0, 0.3172], ["Ge", "2a", 0.662, 0, 0.6373], ["As", "2a", 0.1545, 0, 0.8793], ["As", "2a", 0.5065, 0, 0.229], ["As", "2a", 0.8328, 0, 0.5982]], "relaxed_in": "r²SCAN+rVV10", "starting_structure": "a calculated one from the Alexandria database"}, "values": {"electronic_permittivity": null, "refractive_index": null, "principal_refractive_indices": null, "birefringence": null, "reflectance_below_the_gap": null, "electronic_polarisability_Å3_per_formula_unit": null, "electronic_permittivity_tensor": null, "born_charges_e": null}, "ground_state": {"method": "r²SCAN+rVV10", "program": "dft", "energy_above_hull_meV_per_atom": 26, "magnetic_order": "none"}, "notes_on_the_results": {"notes": ["The numbers that follow are only as calculated, and are too unsure to count as results. The response to a field didn't converge with the k-points of our usual mesh, and no finer one was run.", "Electronic permittivity ε∞, with the ions held: 12.52 along b, and from 10.85 to 11.43 in the plane of a and c, with a mean of 11.60. Well below the gap and above the vibrations, the mean gives a refractive index of 3.406, and the birefringence is 0.245.", "Born charges in e, as means over directions: Zn +1.89, In +2.52, Ge +1.95 (principal values +1.69, +1.84 and +2.31), As1 −2.01 (principal values −2.44, −1.91 and −1.68), As2 −2.11 (principal values −2.36, −2.03 and −1.92), As3 −2.23.", "The crystal has no gap in r²SCAN+rVV10, and a separate run found one of 0.31 eV in HSE06.", "Where the gap without exact exchange is narrow or closed, as it is here, HSE06's electronic permittivity can be far off.", "The remaining notes are on the crystal's structure and ground state.", "The ground state's bands, in r²SCAN+rVV10, touch or overlap only slightly, and that functional can close a real gap."]}, "run_times": {"this_property": ["HSE06 single point (6 atoms, 60 k-points): 18 s on 16 vCPUs (AMD EPYC).", "HSE06 DFPT permittivity and Born charges with their ground state (6 atoms, 60 k-points): 2.2 h on 16 vCPUs (AMD EPYC).", "Together these used 35 vCPU-hours."]}}